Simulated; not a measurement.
{"material": "amorphous In₄₃Sn₃₉Zn₁₈ oxide", "family": "amorphous oxide semiconductors", "design": {"base": "In", "second": "Sn", "second_percent": 39, "third": "Zn", "third_percent": 18, "fourth": null, "fourth_percent": 0}, "nominal_atomic_percent": {"In": 16.51, "O": 61.61, "Sn": 14.97, "Zn": 6.91}, "method": "One cell of this glass, which learned potentials quenched from the melt and DFT then relaxed. One cell's values scatter about the glass's. Springs kept the hot anions from pairing. So fast a quench leaves more disorder than a real glass has, and the composition may really crystallise or unmix. VASP then calculated the cells in r²SCAN+rVV10 at one k-point, without spin. A cell counts as relaxed if no force is over 0.15 eV/Å. A learned potential proposes how the ions follow a strain or a field, and directions in which it slides are pinned. That can leave one cell's modulus a fifth too high. The moduli are Voigt's averages, an upper bound. Neighbours are counted within 1.32 times the cation's usual distance to its three nearest anions, and their means are over the cations. The mean bond length averages each kind of bond's median. The formation energy is from the elements' crystals and molecules, whose runs had their own cutoff and k-meshes, with no correction. The electrons' responses are plain r²SCAN's. ε∞ is from our DFT code, by perturbation theory on a 3×3×3 mesh, with the cells as VASP had relaxed them. The ions' part of κ is VASP's, with Born charges from a finite field at one k-point. The spectrum is VASP's, of independent electrons on a 3×3×3 mesh, with the empty bands raised by HSE06's shift. Tauc's line is fitted where α is 30,000 to 200,000 per cm, and no gap is given where it ends well below the cells' lowest transitions. The index is at 633 nm, from our DFT code's ε∞, with that spectrum's dispersion.", "check_against_measurements": {"summary": "Against measurements on dense films and bulk glasses of oxides and oxynitrides, this method's mean error, and its root-mean-square error in a change, were: density 1% low and 5% (45 cases); Young's modulus 18% low and 21% (29 cases); index 1% high and 3% (34 cases); dielectric constant κ 3% low and 37% (76 cases); Tauc gap 13% low and 23% (31 cases, and 1 with no value). Over amorphous materials of all sorts, they were 1% high and 2% for 50 bond lengths, and 1% high and 13% for 53 coordination numbers. No formation energy or thermal conductivity was compared. Those cases had ε∞ from VASP's finite field at one k-point, so the index and κ with our DFT code's ε∞ haven't been compared with measurements.", "properties": {"density": {"bar": "met", "least_change_taken_as_resolved": "12%"}, "Young's modulus": {"bar": "missed, with an error in a change of 21% (23% among films), against a bar of 11% and 64% for predicting no change", "least_change_taken_as_resolved": "26%"}, "refractive index": {"bar": "missed, with an error in a change of 4.1% among films, against a bar of 3.5% and 19% for predicting no change", "least_change_taken_as_resolved": "7%"}, "dielectric constant κ": {"bar": "missed, with an error in a change of 37% (45% among films), against a bar of 15% and 90% for predicting no change", "least_change_taken_as_resolved": "57%"}, "mean bond length": {"bar": "missed, with an error in a change of 2.7% among films, against a bar of 2% and 22% for predicting no change", "least_change_taken_as_resolved": "4%"}, "mean coordination number": {"bar": "missed, with an error in a change of 13% (15% among films), against a bar of 10% and 69% for predicting no change", "least_change_taken_as_resolved": "17%"}}}, "atoms_in_the_cell": {"In": 16, "O": 61, "Sn": 15, "Zn": 7}, "density_g_per_cm3": 6.58, "youngs_modulus_gpa": 107.799, "mean_coordination": 5.421, "mean_bond_length_angstrom": 2.091, "formation_energy_ev_per_atom": -1.758, "static_dielectric_constant": 15.641, "refractive_index": 2.141, "bulk_modulus_gpa": 110.43, "shear_modulus_gpa": 40.304, "electronic_dielectric_constant": 4.336, "hse06_gap_between_levels_at_gamma_ev": 2.326, "failures": [], "structure_from_the_learned_potential": {"cubic_cell_side_angstrom": 10.845, "positions_angstrom": {"In": [[9.559, 10.457, 9.385], [3.846, 2.896, 9.694], [5.385, 0.166, 0.323], [6.47, 8.925, 9.109], [0.698, 9.487, 6.017], [9.319, 5.566, 2.134], [10.149, 9.872, 2.295], [6.599, 5.376, 10.662], [7.094, 8.03, 1.693], [3.581, 7.437, 5.383], [10.347, 7.598, 0.011], [1.786, 4.38, 7.078], [4.468, 5.765, 2.604], [6.614, 0.96, 6.342], [3.647, 7.869, 0.317], [10.054, 4.331, 9.629]], "O": [[1.124, 0.195, 2.362], [7.315, 10.396, 5.104], [9.728, 9.509, 0.301], [5.587, 5.467, 6.43], [10.073, 7.828, 5.931], [2.755, 0.329, 8.519], [8.275, 6.655, 0.536], [2.718, 3.523, 5.393], [8.125, 9.365, 2.907], [9.234, 1.005, 2.539], [7.505, 7.571, 6.123], [0.735, 0.78, 10.152], [10.772, 7.897, 2.129], [3.712, 10.486, 5.686], [1.633, 8.357, 10.338], [6.83, 9.527, 0.209], [10.662, 10.649, 7.663], [0.192, 5.652, 3.393], [10.51, 2.904, 0.466], [3.471, 6.573, 9.535], [8.396, 8.975, 8.4], [2.4, 2.803, 8.204], [10.393, 2.831, 8.103], [2.971, 8.654, 2.191], [4.828, 2.035, 6.617], [5.887, 10.522, 7.865], [6.436, 1.872, 4.188], [3.421, 1.45, 3.483], [1.182, 5.217, 9.028], [8.406, 4.993, 5.27], [5.152, 4.392, 8.933], [0.12, 4.545, 5.902], [1.269, 1.101, 5.846], [4.737, 8.073, 7.108], [2.809, 5.895, 3.97], [10.685, 5.561, 0.436], [6.798, 1.555, 1.569], [0.795, 2.714, 3.032], [5.459, 1.729, 9.865], [5.438, 4.236, 1.275], [7.415, 2.727, 7.293], [2.124, 8.764, 7.398], [9.275, 2.084, 5.346], [10.322, 10.236, 4.464], [5.418, 6.936, 1.052], [1.846, 8.351, 4.604], [7.899, 6.695, 3.257], [5.309, 10.288, 2.417], [8.98, 5.246, 7.984], [2.633, 6.21, 1.387], [2.853, 6.17, 7.04], [5.697, 4.634, 3.944], [4.366, 9.365, 9.782], [2.502, 3.268, 0.397], [8.02, 3.778, 10.352], [3.204, 0.469, 0.75], [5.227, 7.28, 4.082], [10.548, 7.488, 8.736], [8.324, 3.719, 2.277], [8.373, 1.128, 10.074], [6.492, 6.814, 9.057]], "Sn": [[1.726, 7.192, 8.596], [3.963, 9.898, 7.604], [8.694, 2.216, 0.903], [10.68, 1.384, 4.206], [1.592, 7.184, 2.931], [1.288, 1.839, 1.102], [3.264, 1.613, 5.446], [6.757, 6.154, 4.879], [8.899, 7.231, 7.555], [9.193, 3.639, 6.567], [1.009, 1.347, 8.091], [3.254, 10.545, 2.66], [4.804, 6.266, 8.075], [7.061, 0.217, 3.227], [6.415, 3.26, 2.754]], "Zn": [[8.503, 8.891, 4.961], [5.649, 3.682, 6.936], [7.141, 2.376, 9.197], [1.49, 4.244, 4.074], [1.747, 5.035, 0.153], [10.092, 6.088, 5.037], [2.184, 10.244, 10.172]]}}, "structure_relaxed_by_dft": {"cubic_cell_side_angstrom": 10.843, "positions_angstrom": {"In": [[9.558, 10.456, 9.384], [3.846, 2.893, 9.701], [5.381, 0.161, 0.326], [6.46, 8.932, 9.095], [0.698, 9.477, 6.022], [9.315, 5.553, 2.134], [10.15, 9.868, 2.295], [6.596, 5.373, 10.651], [7.094, 8.022, 1.688], [3.588, 7.433, 5.373], [10.342, 7.591, 0.01], [1.794, 4.389, 7.074], [4.465, 5.757, 2.595], [6.623, 0.974, 6.324], [3.654, 7.869, 0.319], [10.052, 4.331, 9.633]], "O": [[1.133, 0.19, 2.368], [7.325, 10.391, 5.105], [9.729, 9.508, 0.302], [5.574, 5.465, 6.417], [10.08, 7.818, 5.942], [2.76, 0.342, 8.512], [8.276, 6.652, 0.526], [2.731, 3.539, 5.39], [8.13, 9.353, 2.902], [9.225, 1.007, 2.546], [7.505, 7.56, 6.117], [0.743, 0.784, 10.154], [10.776, 7.896, 2.126], [3.684, 10.484, 5.665], [1.635, 8.354, 10.339], [6.824, 9.515, 0.207], [10.663, 10.646, 7.658], [0.189, 5.65, 3.392], [10.503, 2.898, 0.473], [3.484, 6.593, 9.521], [8.392, 8.979, 8.4], [2.389, 2.82, 8.224], [10.379, 2.825, 8.108], [2.969, 8.653, 2.189], [4.824, 2.029, 6.616], [5.887, 10.528, 7.841], [6.424, 1.861, 4.186], [3.45, 1.466, 3.473], [1.181, 5.225, 9.027], [8.403, 4.986, 5.267], [5.148, 4.394, 8.93], [0.116, 4.533, 5.909], [1.269, 1.129, 5.85], [4.74, 8.082, 7.102], [2.813, 5.891, 3.966], [10.683, 5.552, 0.444], [6.789, 1.539, 1.564], [0.791, 2.709, 3.039], [5.456, 1.725, 9.867], [5.421, 4.219, 1.261], [7.414, 2.732, 7.293], [2.125, 8.776, 7.41], [9.256, 2.076, 5.359], [10.327, 10.233, 4.467], [5.423, 6.922, 1.042], [1.849, 8.353, 4.604], [7.888, 6.68, 3.243], [5.313, 10.27, 2.436], [8.973, 5.244, 7.991], [2.636, 6.215, 1.383], [2.843, 6.186, 7.028], [5.696, 4.628, 3.934], [4.36, 9.373, 9.781], [2.501, 3.264, 0.409], [8.017, 3.778, 10.352], [3.211, 0.466, 0.763], [5.229, 7.272, 4.07], [10.546, 7.491, 8.73], [8.3, 3.712, 2.281], [8.372, 1.128, 10.073], [6.504, 6.814, 9.043]], "Sn": [[1.729, 7.198, 8.596], [3.962, 9.909, 7.587], [8.683, 2.215, 0.903], [10.666, 1.386, 4.216], [1.592, 7.182, 2.932], [1.284, 1.834, 1.107], [3.263, 1.628, 5.436], [6.757, 6.145, 4.871], [8.887, 7.231, 7.56], [9.186, 3.642, 6.574], [1.009, 1.354, 8.096], [3.261, 10.54, 2.678], [4.81, 6.27, 8.065], [7.066, 0.207, 3.224], [6.39, 3.243, 2.745]], "Zn": [[8.507, 8.884, 4.961], [5.639, 3.681, 6.958], [7.134, 2.376, 9.194], [1.49, 4.246, 4.068], [1.747, 5.031, 0.156], [10.092, 6.084, 5.037], [2.199, 10.241, 10.17]]}}, "run_times": ["r²SCAN response to a field in our DFT code, 4 runs (99 to 104 atoms): 28 to 34 s each on one H100."]}